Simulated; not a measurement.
{"material": "Cu on Ga₂AsP(001)", "family": "semiconductors under one contact", "design": {"semiconductor": "Ga2AsP", "face": "(001)", "contact": "Cu"}, "name": "Cu on Ga₂AsP(001)", "semiconductor": "Ga2AsP", "semiconductor_face": "(001)", "contact": "Cu", "contact_structure": "fcc", "contact_space_group": "Fm-3m", "spin": "none, so any magnetic order is left out", "terminating_element": null, "segregated_element": null, "method": "Periodic cells of alternating semiconductor and contact, each with two interfaces and its own orientation of the contact, which takes the strain. The learned potential PET-MAD chose each cell's endings and arrangement. Our DFT code then relaxed all but the semiconductor's middle in r²SCAN (PAW, 480 eV). A barrier joins r²SCAN's Fermi level to the bulk's HSE06 band edges through the electrostatic potential in that middle, with spin–orbit coupling in the valence edge. It and the interface energy are means of the cell's two interfaces. The interface energy is against the bulk semiconductor and the strained contact, whose strain energy is the learned potential's, at the chemical potentials given, which are in the middle of any range that is left free, and against the pure element for any added atoms. That with no reservoir has each cell at the potentials that favour it least, of those that the two crystals allow with the difference between the two mixed elements held as given. A relaxation has settled once its forces are under 0.12 eV/Å and the next step promises under 0.03 eV, or once they are under 0.35 eV/Å and two steps have gained under 0.03 eV.", "check_against_measurements": {"summary": "The calculated electron barriers were compared with 84 published values, for cleanly laid metals and a few silicides on 16 semiconductors, and their difference between two semiconductors under one contact was 0.42 eV off (root mean square), or 0.38 eV without two partly finished cases. Diamond, SiC, GaN and ZnO were then set aside, as their barriers had been 0.6 to 1.2 eV off in separate checks of changing the contact, and on the other eleven it was 0.30 eV off, against 0.58 eV for predicting none, with barriers that were 0.16 eV too low on average, and nearly 0.4 eV on ZnS, ZnTe and CdTe. The difference between two contacts on one III–V crystal was worse than predicting none, and so was that between two nitrides or other such compounds on Si or Ge. On Ge, counting a later comparison, six of the seven contacts that were calculated under 0.35 eV measure 0.49 to 0.60. The ordered alloys, InAs, GaSb, AlSb, AlP, BP, BAs, BeTe, CdSe, the polar faces of CdS, compound contacts on any of these but Si and Ge, hole barriers, interface energies and the effect of changing the face are unchecked.", "properties": {"electron barrier": {"bar": "missed, with an error in a change of 0.42 eV, against a bar of 0.40 and 1.50 for predicting no change, once two partly finished cases are counted", "least_change_taken_as_resolved": "0.45 eV"}}, "failed": {"a barrier's change between two contacts on one III–V crystal": "an error in a change of 0.22 eV, against a bar of 0.40 and 0.17 for predicting no change", "a barrier's change between two nitrides or other such compounds on Si or Ge": "an error in a change of 0.36 eV, against a bar of 0.40 and 0.26 for predicting no change"}}, "notes": ["arsenic's chemical potential is against its layers as r²SCAN relaxed them, which lie much further apart than in grey arsenic", "every interface is clean and at 0 K; the search lets the outer 3 to 4 Å of each crystal mix, which for a reactive metal can take up most or all of the contact, as that may be only 11 Å thick", "the search is short and can miss the lowest arrangement, and the barriers have no image lowering or band bending", "the k-mesh is shifted to leave out the zone's centre, so states at a band's very edge aren't sampled; a negative barrier means that the Fermi level lies in the band, and its size is rough", "VASP supplied the band edges' small steps from the k-mesh to the true extrema, and the spin–orbit shift", "the two mixed elements' chemical potentials differ as the energies of formation of GaAs and GaP do, or as nearly as the contact allows", "Ga₂AsP is an ordered crystal, which stands for the alloy with equal parts"], "caution": "Some of these results are doubtful; see the notes after them.", "electron_barrier_eV": 1.11, "hole_barrier_eV": 0.69, "hse06_band_gap_eV": 1.81, "interface_energy_J_per_m2": 1.26, "interface_energy_with_no_reservoir_J_per_m2": 1.44, "values_are": "means over the cells", "cells_without_a_result": 0, "barrier_standard_error_eV": 0.07, "barrier_standard_error_is": "from the 0.14 eV by which such a contact's cells usually scatter", "chemical_potentials_against_the_elements_eV": {"Ga": -0.44, "As": -0.44, "P": -0.59, "Cu": 0.0}, "cells": [{"contact_face": "(111)", "contact_strains_percent": [2.3, -3.8], "area_angstrom2": 92.7, "formula": "As30Cu119Ga60P24", "electron_barrier_eV": 1.15, "hole_barrier_eV": 0.65, "interface_energy_J_per_m2": 1.14, "k_mesh": [4, 4, 1], "largest_force_eV_per_angstrom": 0.031, "relaxation_settled": true, "thickest_mixed_layer_angstrom": 0.0, "contact_atoms": 119, "contact_atoms_over_3.6_angstrom_from_the_semiconductors": 85, "structure_from_the_learned_potential": {"lattice_angstrom": [[3.93, 7.861, 0.0], [-7.861, 7.861, 0.0], [0.897, 4.299, 41.767]], "species": ["Cu", "Cu", "Cu", "Cu", "Cu", "Cu", "Cu", "Cu", "Cu", "Cu", "Cu", "Cu", "Cu", "Cu", "Cu", "Cu", "Cu", "Cu", "Cu", "Cu", "Cu", "Cu", "Cu", "Cu", "Cu", "Cu", "Cu", "Cu", "Cu", "Cu", "Cu", "Cu", "Cu", "Cu", "Ga", "Ga", "Ga", "Ga", "Ga", "Ga", "As", "As", "As", "As", "As", "As", "Ga", "Ga", "Ga", "Ga", "Ga", "Ga", "P", "P", "P", "P", "P", "P", "Ga", "Ga", "Ga", "Ga", "Ga", "Ga", "As", "As", "As", "As", "As", "As", "Ga", "Ga", "Ga", "Ga", "Ga", "Ga", "P", "P", "P", "P", "P", "P", "Ga", "Ga", "Ga", "Ga", "Ga", "Ga", "As", "As", "As", "As", "As", "As", "Ga", "Ga", "Ga", "Ga", "Ga", "Ga", "P", "P", "P", "P", "P", "P", "Ga", "Ga", "Ga", "Ga", "Ga", "Ga", "As", "As", "As", "As", "As", "As", "Ga", "Ga", "Ga", "Ga", "Ga", "Ga", "P", "P", "P", "P", "P", "P", "Ga", "Ga", "Ga", "Ga", "Ga", "Ga", "As", "As", "As", "As", "As", "As", "Ga", "Ga", "Ga", "Ga", "Ga", "Ga", "Cu", "Cu", "Cu", "Cu", "Cu", "Cu", "Cu", "Cu", "Cu", "Cu", "Cu", "Cu", "Cu", "Cu", "Cu", "Cu", "Cu", "Cu", "Cu", "Cu", "Cu", "Cu", "Cu", "Cu", "Cu", "Cu", "Cu", "Cu", "Cu", "Cu", "Cu", "Cu", "Cu", "Cu", "Cu", "Cu", "Cu", "Cu", "Cu", "Cu", "Cu", "Cu", "Cu", "Cu", "Cu", "Cu", "Cu", "Cu", "Cu", "Cu", "Cu", "Cu", "Cu", "Cu", "Cu", "Cu", "Cu", "Cu", "Cu", "Cu", "Cu", "Cu", "Cu", "Cu", "Cu", "Cu", "Cu", "Cu", "Cu", "Cu", "Cu", "Cu", "Cu", "Cu", "Cu", "Cu", "Cu", "Cu", "Cu", "Cu", "Cu", "Cu", "Cu", "Cu", "Cu"], "cartesian_positions_angstrom": [[-1.742, 3.501, -15.409], [1.519, 7.194, -15.395], [-0.362, 11.83, -15.374], [-1.074, 7.678, -15.361], [0.575, 9.53, -15.365], [-2.885, 12.286, -15.346], [-3.797, 14.596, -15.347], [-0.128, 5.383, -15.349], [0.838, 3.036, -15.337], [-6.124, 8.597, -15.334], [-0.811, 1.211, -15.345], [-3.583, 8.139, -15.325], [-2.656, 5.82, -15.337], [-5.216, 6.274, -15.313], [2.415, 4.904, -15.304], [-4.53, 10.456, -15.273], [-1.976, 9.966, -15.277], [0.381, 8.046, -13.416], [-0.4, 3.894, -13.405], [-2.871, 4.336, -13.337], [2.86, 7.589, -13.334], [-3.825, 6.651, -13.299], [-4.026, 13.145, -13.276], [-0.575, 10.357, -13.255], [-4.749, 8.981, -13.244], [-3.11, 10.829, -13.232], [-1.97, 2.042, -13.244], [-1.508, 12.65, -13.223], [0.569, 1.578, -13.234], [-6.341, 7.149, -13.208], [1.248, 5.748, -13.214], [-1.271, 6.208, -13.212], [-5.706, 11.333, -13.097], [-2.175, 8.477, -13.093], [-0.116, 11.805, -11.262], [-7.75, 7.852, -11.257], [-0.418, 7.846, -11.227], [0.443, 3.913, -11.221], [-3.78, 7.901, -11.208], [-4.156, 11.768, -11.195], [-0.034, 9.822, -9.791], [0.006, 5.882, -9.785], [0.037, 1.957, -9.776], [-3.924, 5.895, -9.775], [-3.934, 13.761, -9.768], [-3.933, 9.829, -9.71], [-1.969, 1.964, -8.347], [-1.957, 5.854, -8.311], [-5.892, 5.893, -8.313], [1.96, 5.937, -8.306], [-1.951, 9.837, -8.278], [-5.906, 9.812, -8.268], [-1.964, 11.799, -6.951], [-5.897, 7.847, -6.949], [1.963, 3.947, -6.968], [1.966, 7.882, -6.962], [-1.968, 3.908, -6.964], [-1.963, 7.842, -6.971], [-3.93, 3.931, -5.61], [-3.93, 7.862, -5.61], [-3.93, 11.792, -5.61], [0.0, 0.0, -5.61], [0.0, 3.931, -5.61], [0.0, 7.862, -5.61], [-3.93, 5.896, -4.171], [-3.93, 9.827, -4.171], [-3.93, 13.758, -4.171], [0.0, 1.965, -4.171], [0.0, 5.896, -4.171], [0.0, 9.827, -4.171], [-1.965, 13.758, -2.731], [-5.896, 9.827, -2.731], [1.965, 5.896, -2.731], [1.965, 9.827, -2.731], [-1.965, 5.896, -2.731], [-1.965, 9.827, -2.731], [-1.965, 11.792, -1.39], [-5.896, 7.862, -1.39], [1.965, 3.931, -1.39], [1.965, 7.862, -1.39], [-1.965, 3.931, -1.39], [-1.965, 7.862, -1.39], [-3.93, 3.931, -0.048], [-3.93, 7.862, -0.048], [-3.93, 11.792, -0.048], [0.0, 0.0, -0.048], [0.0, 3.931, -0.048], [0.0, 7.862, -0.048], [-3.93, 5.896, 1.39], [-3.93, 9.827, 1.39], [-3.93, 13.758, 1.39], [0.0, 1.965, 1.39], [0.0, 5.896, 1.39], [0.0, 9.827, 1.39], [-1.965, 13.758, 2.83], [-5.896, 9.827, 2.83], [1.965, 5.896, 2.83], [1.965, 9.827, 2.83], [-1.965, 5.896, 2.83], [-1.965, 9.827, 2.83], [-1.965, 11.792, 4.172], [-5.896, 7.862, 4.172], [1.965, 3.931, 4.172], [1.965, 7.862, 4.172], [-1.965, 3.931, 4.172], [-1.965, 7.862, 4.172], [-3.93, 3.931, 5.513], [-3.93, 7.862, 5.513], [-3.93, 11.792, 5.513], [0.0, 0.0, 5.513], [0.0, 3.931, 5.513], [0.0, 7.862, 5.513], [-3.93, 5.896, 6.95], [-3.931, 9.827, 6.954], [-3.931, 13.757, 6.956], [-0.003, 1.964, 6.953], [0.002, 5.896, 6.951], [-0.001, 9.825, 6.947], [1.958, 9.829, 8.385], [-1.964, 5.899, 8.383], [-1.961, 9.825, 8.385], [-5.892, 5.9, 8.387], [-5.898, 9.829, 8.387], [1.963, 5.895, 8.392], [-1.951, 11.79, 9.73], [-1.967, 3.934, 9.73], [1.959, 7.866, 9.737], [-5.888, 7.864, 9.739], [-1.968, 7.858, 9.737], [1.95, 3.927, 9.742], [-3.922, 11.779, 11.05], [0.001, 0.022, 11.07], [-0.008, 7.849, 11.085], [-3.918, 3.946, 11.087], [-3.924, 7.864, 11.095], [-0.022, 3.921, 11.096], [-3.935, 13.752, 12.486], [0.016, 9.824, 12.532], [-3.914, 9.846, 12.545], [-0.006, 5.884, 12.56], [-3.956, 5.906, 12.569], [0.014, 1.954, 12.571], [2.006, 5.655, 13.976], [-1.937, 10.051, 13.999], [-5.969, 6.056, 14.013], [1.96, 9.61, 14.021], [-1.98, 5.928, 14.035], [-5.861, 9.932, 14.045], [-5.497, 11.894, 15.856], [-6.134, 7.765, 15.885], [-2.865, 11.448, 15.933], [3.054, 8.214, 15.962], [-3.578, 7.272, 15.995], [-3.843, 13.766, 15.984], [-0.165, 4.521, 16.011], [0.572, 8.668, 16.014], [-0.387, 10.98, 16.008], [-4.519, 9.606, 16.099], [-1.074, 6.836, 16.105], [-2.679, 4.952, 16.122], [0.756, 2.203, 16.122], [-1.984, 9.104, 16.151], [-5.219, 5.433, 16.162], [1.474, 6.375, 16.149], [-1.772, 2.691, 16.168], [-4.076, 12.265, 18.009], [-7.311, 8.568, 18.078], [-4.771, 8.104, 18.081], [1.254, 4.866, 18.107], [-0.58, 9.499, 18.138], [-1.529, 11.81, 18.14], [2.886, 6.732, 18.137], [-2.48, 14.143, 18.138], [1.951, 9.033, 18.151], [0.317, 7.202, 18.146], [-3.156, 9.98, 18.146], [-3.841, 5.814, 18.161], [-1.281, 5.339, 18.164], [-5.689, 10.442, 18.147], [-2.942, 3.504, 18.168], [-0.37, 3.043, 18.163], [-2.234, 7.66, 18.172], [-5.012, 6.657, 20.204], [-5.925, 8.961, 20.179], [1.019, 3.421, 20.219], [-0.596, 1.566, 20.206], [-1.532, 3.88, 20.227], [-2.454, 6.19, 20.218], [-3.396, 8.505, 20.207], [-4.307, 10.821, 20.201], [-5.215, 13.119, 20.172], [0.102, 5.725, 20.209], [-0.832, 8.04, 20.22], [-1.76, 10.348, 20.198], [-2.701, 12.662, 20.182], [-3.612, 14.985, 20.22], [1.715, 7.576, 20.213], [0.786, 9.889, 20.218], [-4.085, 4.348, 20.233], [-3.622, 7.036, 22.273], [-4.541, 9.349, 22.273], [-5.456, 11.665, 22.284], [0.788, 1.946, 22.275], [-0.138, 4.264, 22.287], [-1.061, 6.574, 22.274], [-1.999, 8.888, 22.272], [-2.922, 11.198, 22.272], [-3.84, 13.51, 22.279], [1.489, 6.107, 22.272], [0.556, 8.425, 22.285], [-0.381, 10.739, 22.278], [-5.247, 5.195, 22.286], [-6.162, 7.504, 22.292], [3.093, 7.968, 22.295], [-1.76, 2.414, 22.286], [-2.692, 4.731, 22.291], [-2.232, 7.42, 24.321], [-3.154, 9.736, 24.353], [-4.074, 12.043, 24.367], [-5.686, 10.191, 24.346], [1.249, 4.646, 24.364], [0.336, 6.956, 24.335], [-0.61, 9.277, 24.34], [-1.545, 11.587, 24.345], [-2.465, 13.904, 24.386], [2.872, 6.495, 24.353], [1.938, 8.816, 24.373], [-2.926, 3.267, 24.342], [-3.859, 5.579, 24.359], [-4.776, 7.879, 24.353], [-7.319, 8.348, 24.382], [-0.362, 2.791, 24.339], [-1.296, 5.114, 24.346]]}, "structure_relaxed_in_r2scan": {"lattice_angstrom": [[3.93, 7.861, 0.0], [-7.861, 7.861, 0.0], [0.888, 4.253, 41.746]], "species": ["Cu", "Cu", "Cu", "Cu", "Cu", "Cu", "Cu", "Cu", "Cu", "Cu", "Cu", "Cu", "Cu", "Cu", "Cu", "Cu", "Cu", "Cu", "Cu", "Cu", "Cu", "Cu", "Cu", "Cu", "Cu", "Cu", "Cu", "Cu", "Cu", "Cu", "Cu", "Cu", "Cu", "Cu", "Ga", "Ga", "Ga", "Ga", "Ga", "Ga", "As", "As", "As", "As", "As", "As", "Ga", "Ga", "Ga", "Ga", "Ga", "Ga", "P", "P", "P", "P", "P", "P", "Ga", "Ga", "Ga", "Ga", "Ga", "Ga", "As", "As", "As", "As", "As", "As", "Ga", "Ga", "Ga", "Ga", "Ga", "Ga", "P", "P", "P", "P", "P", "P", "Ga", "Ga", "Ga", "Ga", "Ga", "Ga", "As", "As", "As", "As", "As", "As", "Ga", "Ga", "Ga", "Ga", "Ga", "Ga", "P", "P", "P", "P", "P", "P", "Ga", "Ga", "Ga", "Ga", "Ga", "Ga", "As", "As", "As", "As", "As", "As", "Ga", "Ga", "Ga", "Ga", "Ga", "Ga", "P", "P", "P", "P", "P", "P", "Ga", "Ga", "Ga", "Ga", "Ga", "Ga", "As", "As", "As", "As", "As", "As", "Ga", "Ga", "Ga", "Ga", "Ga", "Ga", "Cu", "Cu", "Cu", "Cu", "Cu", "Cu", "Cu", "Cu", "Cu", "Cu", "Cu", "Cu", "Cu", "Cu", "Cu", "Cu", "Cu", "Cu", "Cu", "Cu", "Cu", "Cu", "Cu", "Cu", "Cu", "Cu", "Cu", "Cu", "Cu", "Cu", "Cu", "Cu", "Cu", "Cu", "Cu", "Cu", "Cu", "Cu", "Cu", "Cu", "Cu", "Cu", "Cu", "Cu", "Cu", "Cu", "Cu", "Cu", "Cu", "Cu", "Cu", "Cu", "Cu", "Cu", "Cu", "Cu", "Cu", "Cu", "Cu", "Cu", "Cu", "Cu", "Cu", "Cu", "Cu", "Cu", "Cu", "Cu", "Cu", "Cu", "Cu", "Cu", "Cu", "Cu", "Cu", "Cu", "Cu", "Cu", "Cu", "Cu", "Cu", "Cu", "Cu", "Cu", "Cu"], "cartesian_positions_angstrom": [[-1.742, 3.506, -15.396], [1.524, 7.195, -15.387], [-0.358, 11.836, -15.359], [-1.069, 7.683, -15.345], [0.574, 9.535, -15.354], [-2.881, 12.292, -15.336], [-3.795, 14.596, -15.337], [-0.121, 5.386, -15.331], [0.838, 3.037, -15.329], [-6.12, 8.6, -15.323], [-0.803, 1.214, -15.332], [-3.576, 8.145, -15.306], [-2.66, 5.829, -15.324], [-5.216, 6.282, -15.29], [2.424, 4.905, -15.303], [-4.528, 10.459, -15.251], [-1.972, 9.974, -15.266], [0.406, 8.03, -13.394], [-0.398, 3.871, -13.386], [-2.86, 4.325, -13.315], [2.862, 7.565, -13.31], [-3.821, 6.633, -13.27], [-4.014, 13.122, -13.269], [-0.56, 10.339, -13.234], [-4.745, 8.952, -13.221], [-3.101, 10.806, -13.209], [-1.965, 2.026, -13.256], [-1.503, 12.628, -13.204], [0.575, 1.557, -13.224], [-6.347, 7.126, -13.196], [1.249, 5.723, -13.21], [-1.261, 6.193, -13.213], [-5.705, 11.306, -13.094], [-2.163, 8.458, -13.09], [-0.118, 11.8, -11.244], [-7.699, 7.873, -11.243], [-0.462, 7.844, -11.223], [0.495, 3.94, -11.211], [-3.728, 7.907, -11.188], [-4.139, 11.782, -11.193], [-0.046, 9.817, -9.782], [-0.008, 5.892, -9.774], [0.029, 1.979, -9.772], [-3.935, 5.899, -9.765], [-3.941, 13.776, -9.759], [-3.939, 9.84, -9.705], [-1.975, 1.966, -8.341], [-1.966, 5.852, -8.301], [-5.901, 5.895, -8.304], [1.952, 5.948, -8.299], [-1.96, 9.841, -8.268], [-5.911, 9.817, -8.264], [-1.964, 11.804, -6.943], [-5.897, 7.85, -6.943], [1.962, 3.953, -6.962], [1.966, 7.889, -6.952], [-1.971, 3.908, -6.956], [-1.964, 7.844, -6.964], [-3.93, 3.931, -5.61], [-3.93, 7.862, -5.61], [-3.93, 11.792, -5.61], [0.0, 0.0, -5.61], [0.0, 3.931, -5.61], [0.0, 7.862, -5.61], [-3.93, 5.896, -4.171], [-3.93, 9.827, -4.171], [-3.93, 13.758, -4.171], [0.0, 1.965, -4.171], [0.0, 5.896, -4.171], [0.0, 9.827, -4.171], [-1.965, 13.758, -2.731], [-5.896, 9.827, -2.731], [1.965, 5.896, -2.731], [1.965, 9.827, -2.731], [-1.965, 5.896, -2.731], [-1.965, 9.827, -2.731], [-1.965, 11.792, -1.39], [-5.896, 7.862, -1.39], [1.965, 3.931, -1.39], [1.965, 7.862, -1.39], [-1.965, 3.931, -1.39], [-1.965, 7.862, -1.39], [-3.93, 3.931, -0.048], [-3.93, 7.862, -0.048], [-3.93, 11.792, -0.048], [0.0, 0.0, -0.048], [0.0, 3.931, -0.048], [0.0, 7.862, -0.048], [-3.93, 5.896, 1.39], [-3.93, 9.827, 1.39], [-3.93, 13.758, 1.39], [0.0, 1.965, 1.39], [0.0, 5.896, 1.39], [0.0, 9.827, 1.39], [-1.965, 13.758, 2.83], [-5.896, 9.827, 2.83], [1.965, 5.896, 2.83], [1.965, 9.827, 2.83], [-1.965, 5.896, 2.83], [-1.965, 9.827, 2.83], [-1.965, 11.792, 4.172], [-5.896, 7.862, 4.172], [1.965, 3.931, 4.172], [1.965, 7.862, 4.172], [-1.965, 3.931, 4.172], [-1.965, 7.862, 4.172], [-3.93, 3.931, 5.513], [-3.93, 7.862, 5.513], [-3.93, 11.792, 5.513], [0.0, 0.0, 5.513], [0.0, 3.931, 5.513], [0.0, 7.862, 5.513], [-3.928, 5.897, 6.951], [-3.93, 9.828, 6.954], [-3.929, 13.758, 6.957], [-0.001, 1.965, 6.953], [0.003, 5.898, 6.951], [0.0, 9.826, 6.948], [1.96, 9.831, 8.39], [-1.961, 5.9, 8.388], [-1.96, 9.826, 8.39], [-5.89, 5.901, 8.395], [-5.897, 9.831, 8.393], [1.964, 5.898, 8.397], [-1.946, 11.79, 9.731], [-1.963, 3.938, 9.732], [1.959, 7.87, 9.735], [-5.885, 7.868, 9.74], [-1.964, 7.861, 9.735], [1.954, 3.932, 9.742], [-3.919, 11.782, 11.047], [0.0, 0.028, 11.064], [-0.006, 7.858, 11.08], [-3.912, 3.947, 11.085], [-3.917, 7.867, 11.091], [-0.018, 3.932, 11.096], [-3.934, 13.759, 12.475], [0.022, 9.831, 12.532], [-3.904, 9.851, 12.54], [0.001, 5.899, 12.559], [-3.955, 5.91, 12.564], [0.018, 1.96, 12.565], [2.017, 5.638, 13.975], [-1.927, 10.063, 14.003], [-5.972, 6.061, 14.008], [1.966, 9.582, 14.019], [-1.977, 5.93, 14.03], [-5.853, 9.874, 14.042], [-5.497, 11.912, 15.86], [-6.135, 7.784, 15.872], [-2.862, 11.458, 15.922], [3.047, 8.238, 15.966], [-3.574, 7.282, 15.995], [-3.84, 13.786, 15.982], [-0.166, 4.542, 16.017], [0.579, 8.681, 16.016], [-0.389, 10.995, 16.002], [-4.524, 9.619, 16.093], [-1.075, 6.859, 16.085], [-2.674, 4.96, 16.113], [0.766, 2.223, 16.108], [-1.987, 9.121, 16.154], [-5.23, 5.45, 16.158], [1.482, 6.388, 16.139], [-1.772, 2.707, 16.16], [-4.074, 12.268, 18.008], [-7.314, 8.574, 18.07], [-4.771, 8.105, 18.08], [1.246, 4.875, 18.11], [-0.58, 9.503, 18.139], [-1.535, 11.816, 18.137], [2.888, 6.738, 18.126], [-2.485, 14.15, 18.137], [1.945, 9.043, 18.161], [0.318, 7.202, 18.133], [-3.167, 9.985, 18.14], [-3.845, 5.814, 18.155], [-1.284, 5.347, 18.163], [-5.69, 10.451, 18.142], [-2.951, 3.51, 18.157], [-0.363, 3.044, 18.151], [-2.242, 7.666, 18.161], [-5.009, 6.662, 20.202], [-5.922, 8.972, 20.167], [1.021, 3.428, 20.217], [-0.592, 1.574, 20.207], [-1.527, 3.885, 20.208], [-2.454, 6.196, 20.213], [-3.392, 8.512, 20.199], [-4.305, 10.83, 20.207], [-5.213, 13.13, 20.166], [0.104, 5.734, 20.212], [-0.83, 8.041, 20.207], [-1.762, 10.352, 20.192], [-2.699, 12.673, 20.174], [-3.614, 14.996, 20.219], [1.718, 7.581, 20.202], [0.785, 9.899, 20.216], [-4.084, 4.352, 20.229], [-3.623, 7.028, 22.264], [-4.543, 9.335, 22.267], [-5.457, 11.656, 22.276], [0.792, 1.933, 22.27], [-0.142, 4.256, 22.272], [-1.067, 6.565, 22.274], [-1.998, 8.875, 22.265], [-2.92, 11.189, 22.268], [-3.84, 13.497, 22.271], [1.492, 6.096, 22.269], [0.555, 8.415, 22.268], [-0.386, 10.731, 22.273], [-5.252, 5.182, 22.282], [-6.16, 7.492, 22.28], [3.089, 7.96, 22.287], [-1.763, 2.404, 22.279], [-2.689, 4.718, 22.277], [-2.24, 7.398, 24.321], [-3.16, 9.711, 24.344], [-4.074, 12.017, 24.367], [-5.69, 10.17, 24.338], [1.242, 4.625, 24.358], [0.329, 6.937, 24.326], [-0.613, 9.252, 24.338], [-1.548, 11.563, 24.348], [-2.472, 13.882, 24.382], [2.87, 6.474, 24.348], [1.93, 8.794, 24.368], [-2.936, 3.247, 24.337], [-3.861, 5.554, 24.345], [-4.779, 7.85, 24.355], [-7.321, 8.324, 24.373], [-0.366, 2.771, 24.326], [-1.301, 5.089, 24.346]]}}, {"contact_face": "(100)", "contact_strains_percent": [-1.7, -1.7], "area_angstrom2": 61.8, "formula": "As20Cu79Ga36P18", "electron_barrier_eV": 1.09, "hole_barrier_eV": 0.72, "interface_energy_J_per_m2": 1.33, "rough_electron_barriers_at_the_semiconductors_upper_and_lower_faces_from_the_field_in_its_middle_eV": [1.0, 1.18], "k_mesh": [4, 4, 1], "largest_force_eV_per_angstrom": 0.039, "relaxation_settled": true, "thickest_mixed_layer_angstrom": 0.4, "contact_atoms": 79, "contact_atoms_over_3.6_angstrom_from_the_semiconductors": 48, "structure_from_the_learned_potential": {"lattice_angstrom": [[7.861, 0.0, 0.0], [0.0, 7.861, 0.0], [3.505, -2.748, 40.348]], "species": ["Cu", "Cu", "Cu", "Cu", "Cu", "Cu", "Cu", "Cu", "Cu", "Cu", "Cu", "Cu", "Cu", "Cu", "Cu", "Cu", "Cu", "Cu", "Cu", "Cu", "P", "P", "Cu", "Ga", "Ga", "Ga", "Ga", "As", "As", "As", "As", "Ga", "Ga", "Ga", "Ga", "P", "P", "P", "P", "Ga", "Ga", "Ga", "Ga", "As", "As", "As", "As", "Ga", "Ga", "Ga", "Ga", "P", "P", "P", "P", "Ga", "Ga", "Ga", "Ga", "As", "As", "As", "As", "Ga", "Ga", "Ga", "Ga", "P", "P", "P", "P", "Ga", "Ga", "Ga", "Ga", "As", "As", "As", "As", "Ga", "Ga", "Ga", "Ga", "P", "P", "P", "P", "Ga", "Ga", "Ga", "Ga", "As", "As", "As", "As", "Cu", "Cu", "Cu", "Cu", "Cu", "Cu", "Cu", "Cu", "Cu", "Cu", "Cu", "Cu", "Cu", "Cu", "Cu", "Cu", "Cu", "Cu", "Cu", "Cu", "Cu", "Cu", "Cu", "Cu", "Cu", "Cu", "Cu", "Cu", "Cu", "Cu", "Cu", "Cu", "Cu", "Cu", "Cu", "Cu", "Cu", "Cu", "Cu", "Cu", "Cu", "Cu", "Cu", "Cu", "Cu", "Cu", "Cu", "Cu", "Cu", "Cu", "Cu", "Cu", "Cu", "Cu", "Cu", "Cu", "Cu", "Cu"], "cartesian_positions_angstrom": [[1.984, 3.925, -15.455], [5.936, 7.859, -15.439], [3.55, 7.072, -15.403], [4.385, 4.717, -15.395], [1.198, 6.314, -15.393], [6.721, 5.471, -15.396], [2.776, 1.548, -15.386], [5.131, 2.382, -15.383], [7.457, 3.128, -15.38], [0.449, 0.794, -15.37], [2.8, 5.522, -13.652], [5.168, 6.238, -13.627], [4.306, 0.81, -13.613], [3.587, 3.152, -13.611], [0.362, 4.685, -13.609], [1.201, 2.336, -13.587], [6.7, 1.593, -13.58], [7.548, 7.061, -13.568], [2.009, 0.032, -13.336], [5.896, 3.912, -13.262], [5.847, 7.838, -12.184], [1.999, 3.905, -12.128], [1.426, 6.133, -11.735], [3.547, 7.809, -11.269], [4.332, 3.864, -11.247], [7.396, 3.973, -11.266], [0.128, 0.19, -11.159], [3.929, 5.844, -9.792], [3.928, 1.911, -9.785], [-0.006, 2.093, -9.718], [7.841, 5.922, -9.722], [5.866, 1.91, -8.314], [1.998, 2.016, -8.312], [1.975, 5.84, -8.306], [5.842, 5.943, -8.295], [5.896, -0.001, -6.925], [5.888, 3.926, -6.99], [1.967, 7.859, -6.994], [1.968, 3.927, -6.923], [0.0, 0.0, -5.61], [7.861, 3.931, -5.61], [3.93, 7.862, -5.61], [3.93, 3.931, -5.61], [0.0, 1.965, -4.171], [0.0, 5.896, -4.171], [3.93, 1.965, -4.171], [3.93, 5.896, -4.171], [5.896, 1.965, -2.731], [5.896, 5.896, -2.731], [1.965, 1.965, -2.731], [1.965, 5.896, -2.731], [5.896, 0.0, -1.39], [5.896, 3.931, -1.39], [1.965, 7.862, -1.39], [1.965, 3.931, -1.39], [0.0, 0.0, -0.048], [7.861, 3.931, -0.048], [3.93, 7.862, -0.048], [3.93, 3.931, -0.048], [0.0, 1.965, 1.39], [0.0, 5.896, 1.39], [3.93, 1.965, 1.39], [3.93, 5.896, 1.39], [5.896, 1.965, 2.83], [5.896, 5.896, 2.83], [1.965, 1.965, 2.83], [1.965, 5.896, 2.83], [5.896, 0.0, 4.172], [5.896, 3.931, 4.172], [1.965, 7.862, 4.172], [1.965, 3.931, 4.172], [0.0, 0.0, 5.513], [7.861, 3.931, 5.513], [3.93, 7.862, 5.513], [3.93, 3.931, 5.513], [-0.001, 1.965, 6.966], [-0.002, 5.895, 6.943], [3.929, 1.964, 6.942], [3.929, 5.895, 6.966], [5.911, 5.898, 8.387], [5.877, 1.966, 8.387], [1.981, 1.968, 8.388], [1.947, 5.897, 8.386], [1.96, 7.861, 9.734], [5.895, 3.931, 9.735], [5.895, 7.862, 9.74], [1.965, 3.932, 9.741], [3.925, 7.776, 11.067], [3.933, 4.02, 11.074], [-0.003, 3.845, 11.071], [0.0, 0.088, 11.076], [3.926, 1.963, 12.45], [-0.001, 5.894, 12.455], [3.928, 5.9, 12.726], [7.855, 1.968, 12.729], [1.85, 5.3, 13.9], [2.076, 2.57, 13.899], [5.774, 1.372, 13.901], [6.007, 6.506, 13.901], [4.617, 3.764, 13.983], [7.138, 4.109, 13.986], [3.22, 0.179, 13.986], [0.702, 7.691, 13.986], [7.854, 5.899, 15.701], [3.924, 1.969, 15.703], [0.81, 3.55, 15.808], [7.035, 0.388, 15.809], [3.103, 4.318, 15.814], [4.743, 7.481, 15.812], [5.494, 5.09, 15.851], [2.351, 6.71, 15.853], [1.566, 1.161, 15.853], [6.28, 2.779, 15.854], [2.355, 2.741, 17.631], [7.853, 1.969, 17.626], [5.491, 1.197, 17.631], [3.159, 0.407, 17.641], [1.558, 5.128, 17.631], [7.09, 4.337, 17.64], [4.687, 3.532, 17.641], [0.756, 7.464, 17.64], [6.287, 6.671, 17.63], [3.923, 5.9, 17.626], [0.785, 3.539, 19.461], [6.284, 2.76, 19.46], [3.923, 1.968, 19.473], [1.563, 1.179, 19.464], [7.853, 5.899, 19.474], [5.495, 5.109, 19.463], [3.132, 4.329, 19.459], [7.062, 0.398, 19.46], [4.717, 7.469, 19.46], [2.353, 6.692, 19.459], [7.072, 4.325, 21.295], [4.708, 3.54, 21.293], [2.353, 2.756, 21.294], [7.851, 1.969, 21.29], [6.283, 6.686, 21.296], [3.922, 5.9, 21.286], [1.568, 5.114, 21.29], [5.497, 1.183, 21.291], [3.141, 0.393, 21.292], [0.778, 7.47, 21.292], [5.496, 5.115, 23.11], [3.145, 4.332, 23.124], [0.788, 3.537, 23.119], [6.282, 2.758, 23.122], [4.708, 7.464, 23.121], [2.353, 6.687, 23.124], [7.857, 5.898, 23.126], [3.92, 1.964, 23.121], [1.566, 1.178, 23.106], [7.071, 0.394, 23.123]]}, "structure_relaxed_in_r2scan": {"lattice_angstrom": [[7.861, 0.0, 0.0], [0.0, 7.861, 0.0], [3.496, -2.755, 40.455]], "species": ["Cu", "Cu", "Cu", "Cu", "Cu", "Cu", "Cu", "Cu", "Cu", "Cu", "Cu", "Cu", "Cu", "Cu", "Cu", "Cu", "Cu", "Cu", "Cu", "Cu", "P", "P", "Cu", "Ga", "Ga", "Ga", "Ga", "As", "As", "As", "As", "Ga", "Ga", "Ga", "Ga", "P", "P", "P", "P", "Ga", "Ga", "Ga", "Ga", "As", "As", "As", "As", "Ga", "Ga", "Ga", "Ga", "P", "P", "P", "P", "Ga", "Ga", "Ga", "Ga", "As", "As", "As", "As", "Ga", "Ga", "Ga", "Ga", "P", "P", "P", "P", "Ga", "Ga", "Ga", "Ga", "As", "As", "As", "As", "Ga", "Ga", "Ga", "Ga", "P", "P", "P", "P", "Ga", "Ga", "Ga", "Ga", "As", "As", "As", "As", "Cu", "Cu", "Cu", "Cu", "Cu", "Cu", "Cu", "Cu", "Cu", "Cu", "Cu", "Cu", "Cu", "Cu", "Cu", "Cu", "Cu", "Cu", "Cu", "Cu", "Cu", "Cu", "Cu", "Cu", "Cu", "Cu", "Cu", "Cu", "Cu", "Cu", "Cu", "Cu", "Cu", "Cu", "Cu", "Cu", "Cu", "Cu", "Cu", "Cu", "Cu", "Cu", "Cu", "Cu", "Cu", "Cu", "Cu", "Cu", "Cu", "Cu", "Cu", "Cu", "Cu", "Cu", "Cu", "Cu", "Cu", "Cu"], "cartesian_positions_angstrom": [[1.981, 3.925, -15.452], [5.935, 7.857, -15.442], [3.551, 7.066, -15.421], [4.382, 4.715, -15.42], [1.193, 6.32, -15.412], [6.732, 5.473, -15.412], [2.778, 1.551, -15.385], [5.123, 2.377, -15.398], [7.455, 3.121, -15.385], [0.445, 0.799, -15.385], [2.8, 5.517, -13.655], [5.163, 6.23, -13.633], [4.304, 0.804, -13.601], [3.584, 3.151, -13.592], [0.364, 4.686, -13.593], [1.193, 2.347, -13.564], [6.7, 1.575, -13.566], [7.552, 7.057, -13.56], [2.001, 0.033, -13.342], [5.902, 3.89, -13.287], [5.838, 7.811, -12.167], [2.014, 3.924, -12.096], [1.448, 6.149, -11.733], [3.526, 7.809, -11.279], [4.395, 3.886, -11.266], [7.344, 3.967, -11.282], [0.128, 0.182, -11.178], [3.936, 5.849, -9.781], [3.925, 1.922, -9.795], [-0.003, 2.089, -9.727], [7.834, 5.91, -9.718], [5.869, 1.908, -8.317], [1.997, 2.021, -8.314], [1.974, 5.836, -8.303], [5.842, 5.942, -8.277], [5.897, 0.004, -6.922], [5.889, 3.92, -6.983], [1.967, 7.862, -6.995], [1.97, 3.925, -6.92], [0.0, 0.0, -5.61], [7.861, 3.931, -5.61], [3.93, 7.862, -5.61], [3.93, 3.931, -5.61], [0.0, 1.965, -4.171], [0.0, 5.896, -4.171], [3.93, 1.965, -4.171], [3.93, 5.896, -4.171], [5.896, 1.965, -2.731], [5.896, 5.896, -2.731], [1.965, 1.965, -2.731], [1.965, 5.896, -2.731], [5.896, 0.0, -1.39], [5.896, 3.931, -1.39], [1.965, 7.862, -1.39], [1.965, 3.931, -1.39], [0.0, 0.0, -0.048], [7.861, 3.931, -0.048], [3.93, 7.862, -0.048], [3.93, 3.931, -0.048], [0.0, 1.965, 1.39], [0.0, 5.896, 1.39], [3.93, 1.965, 1.39], [3.93, 5.896, 1.39], [5.896, 1.965, 2.83], [5.896, 5.896, 2.83], [1.965, 1.965, 2.83], [1.965, 5.896, 2.83], [5.896, 0.0, 4.172], [5.896, 3.931, 4.172], [1.965, 7.862, 4.172], [1.965, 3.931, 4.172], [0.0, 0.0, 5.513], [7.861, 3.931, 5.513], [3.93, 7.862, 5.513], [3.93, 3.931, 5.513], [-0.0, 1.966, 6.962], [-0.0, 5.897, 6.942], [3.93, 1.966, 6.943], [3.93, 5.898, 6.963], [5.913, 5.901, 8.394], [5.879, 1.968, 8.395], [1.982, 1.97, 8.395], [1.948, 5.9, 8.395], [1.963, 7.867, 9.737], [5.894, 3.936, 9.734], [5.895, 7.865, 9.742], [1.965, 3.935, 9.738], [3.926, 7.777, 11.079], [3.933, 4.027, 11.078], [-0.004, 3.846, 11.074], [0.002, 0.095, 11.084], [3.925, 1.974, 12.442], [-0.001, 5.898, 12.444], [3.929, 5.904, 12.75], [7.858, 1.979, 12.75], [1.834, 5.286, 13.873], [2.094, 2.581, 13.889], [5.76, 1.355, 13.874], [6.026, 6.514, 13.884], [4.633, 3.75, 13.972], [7.125, 4.124, 13.965], [3.197, 0.194, 13.963], [0.707, 7.684, 13.965], [7.852, 5.902, 15.671], [3.919, 1.967, 15.675], [0.808, 3.551, 15.778], [7.029, 0.388, 15.781], [3.098, 4.319, 15.784], [4.741, 7.48, 15.775], [5.492, 5.095, 15.828], [2.347, 6.708, 15.824], [1.561, 1.161, 15.829], [6.276, 2.776, 15.823], [2.35, 2.742, 17.61], [7.85, 1.968, 17.616], [5.488, 1.196, 17.612], [3.156, 0.405, 17.612], [1.556, 5.127, 17.614], [7.086, 4.334, 17.611], [4.684, 3.532, 17.613], [0.753, 7.463, 17.616], [6.282, 6.672, 17.61], [3.919, 5.898, 17.615], [0.785, 3.538, 19.461], [6.276, 2.766, 19.465], [3.918, 1.965, 19.476], [1.562, 1.171, 19.468], [7.847, 5.896, 19.477], [5.494, 5.101, 19.468], [3.126, 4.327, 19.46], [7.055, 0.397, 19.46], [4.715, 7.466, 19.458], [2.347, 6.697, 19.464], [7.071, 4.323, 21.332], [4.7, 3.538, 21.328], [2.351, 2.748, 21.32], [7.846, 1.968, 21.31], [6.278, 6.679, 21.323], [3.916, 5.9, 21.305], [1.563, 5.112, 21.314], [5.492, 1.179, 21.313], [3.139, 0.391, 21.328], [0.768, 7.466, 21.322], [5.49, 5.113, 23.17], [3.137, 4.331, 23.179], [0.786, 3.529, 23.18], [6.27, 2.755, 23.182], [4.704, 7.458, 23.188], [2.343, 6.684, 23.186], [7.851, 5.894, 23.193], [3.916, 1.956, 23.189], [1.558, 1.169, 23.166], [7.059, 0.389, 23.178]]}}, {"contact_face": "(100)", "contact_strains_percent": [3.6, 3.6], "area_angstrom2": 61.8, "formula": "As20Cu74Ga34P16", "electron_barrier_eV": 1.13, "hole_barrier_eV": 0.68, "interface_energy_J_per_m2": 1.3, "k_mesh": [4, 4, 1], "largest_force_eV_per_angstrom": 0.039, "relaxation_settled": true, "thickest_mixed_layer_angstrom": 0.0, "contact_atoms": 74, "contact_atoms_over_3.6_angstrom_from_the_semiconductors": 50, "structure_from_the_learned_potential": {"lattice_angstrom": [[7.861, 0.0, 0.0], [0.0, 7.861, 0.0], [0.003, 0.494, 38.401]], "species": ["Cu", "Cu", "Cu", "Cu", "Cu", "Cu", "Cu", "Cu", "Cu", "Cu", "Cu", "Cu", "Cu", "Cu", "Cu", "Cu", "Cu", "Cu", "Ga", "Ga", "As", "As", "As", "As", "Ga", "Ga", "Ga", "Ga", "P", "P", "P", "P", "Ga", "Ga", "Ga", "Ga", "As", "As", "As", "As", "Ga", "Ga", "Ga", "Ga", "P", "P", "P", "P", "Ga", "Ga", "Ga", "Ga", "As", "As", "As", "As", "Ga", "Ga", "Ga", "Ga", "P", "P", "P", "P", "Ga", "Ga", "Ga", "Ga", "As", "As", "As", "As", "Ga", "Ga", "Ga", "Ga", "P", "P", "P", "P", "Ga", "Ga", "Ga", "Ga", "As", "As", "As", "As", "Cu", "Cu", "Cu", "Cu", "Cu", "Cu", "Cu", "Cu", "Cu", "Cu", "Cu", "Cu", "Cu", "Cu", "Cu", "Cu", "Cu", "Cu", "Cu", "Cu", "Cu", "Cu", "Cu", "Cu", "Cu", "Cu", "Cu", "Cu", "Cu", "Cu", "Cu", "Cu", "Cu", "Cu", "Cu", "Cu", "Cu", "Cu", "Cu", "Cu", "Cu", "Cu", "Cu", "Cu", "Cu", "Cu", "Cu", "Cu", "Cu", "Cu", "Cu", "Cu", "Cu", "Cu", "Cu", "Cu"], "cartesian_positions_angstrom": [[3.352, 3.924, -13.749], [0.579, 3.924, -13.749], [0.614, 1.249, -13.717], [0.615, 6.596, -13.719], [3.316, 1.25, -13.716], [3.316, 6.596, -13.718], [5.896, 3.925, -13.662], [5.895, 1.219, -13.63], [5.896, 6.628, -13.633], [1.964, 2.615, -12.191], [1.964, 5.232, -12.19], [1.966, 7.854, -12.061], [4.612, 5.283, -12.02], [4.611, 2.565, -12.019], [7.18, 5.283, -12.02], [7.181, 2.563, -12.019], [7.292, 7.853, -11.736], [4.498, 7.854, -11.732], [3.275, 3.925, -10.445], [0.651, 3.924, -10.443], [7.793, 6.188, -9.801], [4.0, 6.19, -9.803], [7.792, 1.659, -9.802], [3.997, 1.659, -9.804], [1.967, 5.974, -8.361], [1.966, 1.884, -8.36], [5.894, 1.943, -8.275], [5.895, 5.914, -8.272], [5.896, -0.003, -6.906], [5.896, 3.927, -6.972], [1.965, 7.858, -6.924], [1.966, 3.928, -7.037], [0.0, 0.0, -5.61], [7.861, 3.931, -5.61], [3.93, 7.862, -5.61], [3.93, 3.931, -5.61], [0.0, 1.965, -4.171], [0.0, 5.896, -4.171], [3.93, 1.965, -4.171], [3.93, 5.896, -4.171], [5.896, 1.965, -2.731], [5.896, 5.896, -2.731], [1.965, 1.965, -2.731], [1.965, 5.896, -2.731], [5.896, 0.0, -1.39], [5.896, 3.931, -1.39], [1.965, 7.862, -1.39], [1.965, 3.931, -1.39], [0.0, 0.0, -0.048], [7.861, 3.931, -0.048], [3.93, 7.862, -0.048], [3.93, 3.931, -0.048], [0.0, 1.965, 1.39], [0.0, 5.896, 1.39], [3.93, 1.965, 1.39], [3.93, 5.896, 1.39], [5.896, 1.965, 2.83], [5.896, 5.896, 2.83], [1.965, 1.965, 2.83], [1.965, 5.896, 2.83], [5.896, 0.0, 4.172], [5.896, 3.931, 4.172], [1.965, 7.862, 4.172], [1.965, 3.931, 4.172], [0.0, 0.0, 5.513], [7.861, 3.931, 5.513], [3.93, 7.862, 5.513], [3.93, 3.931, 5.513], [0.019, 1.965, 6.962], [0.019, 5.895, 6.943], [3.909, 1.965, 6.962], [3.909, 5.896, 6.943], [5.894, 5.907, 8.329], [5.894, 1.955, 8.361], [1.964, 5.894, 8.417], [1.964, 1.965, 8.452], [5.894, 3.952, 9.655], [5.892, 7.841, 9.682], [1.963, 7.836, 9.808], [1.965, 3.952, 9.823], [7.774, 3.955, 11.095], [4.017, 3.957, 11.097], [7.811, 7.851, 11.093], [3.975, 7.851, 11.095], [7.615, 1.964, 12.511], [4.178, 1.965, 12.511], [7.516, 5.902, 12.65], [4.278, 5.903, 12.651], [1.965, 2.939, 12.926], [1.966, 5.677, 12.947], [5.897, 1.856, 14.281], [5.899, 6.998, 14.398], [5.899, 4.492, 14.42], [3.296, 4.383, 14.568], [0.638, 4.384, 14.569], [3.267, 7.077, 14.592], [0.667, 7.075, 14.594], [0.672, 1.763, 14.659], [3.262, 1.764, 14.659], [4.66, 0.48, 16.2], [7.134, 0.48, 16.199], [7.141, 3.118, 16.203], [4.654, 3.118, 16.202], [4.617, 5.731, 16.244], [7.178, 5.731, 16.245], [1.967, 5.724, 16.268], [1.967, 3.13, 16.264], [1.967, 0.459, 16.287], [5.898, 4.418, 17.96], [5.897, 1.799, 17.946], [5.898, 7.038, 17.963], [3.302, 4.414, 17.921], [3.309, 1.802, 17.895], [3.304, 7.034, 17.934], [0.633, 4.415, 17.921], [0.625, 1.802, 17.895], [0.631, 7.034, 17.934], [4.578, 3.112, 19.629], [4.575, 0.493, 19.623], [4.579, 5.715, 19.64], [1.968, 3.11, 19.599], [1.968, 0.497, 19.59], [1.968, 5.714, 19.612], [7.218, 3.112, 19.63], [7.22, 0.493, 19.624], [7.217, 5.715, 19.64], [3.269, 1.809, 21.308], [3.268, 7.03, 21.304], [3.272, 4.413, 21.35], [0.667, 1.808, 21.308], [0.668, 7.03, 21.304], [0.665, 4.413, 21.349], [5.898, 1.803, 21.284], [5.898, 7.036, 21.281], [5.898, 4.412, 21.33], [1.968, 0.486, 22.971], [1.969, 5.741, 23.04], [1.968, 3.092, 23.045], [7.189, 0.486, 22.96], [7.179, 5.758, 23.009], [7.179, 3.076, 23.016], [4.608, 0.487, 22.961], [4.618, 5.759, 23.01], [4.618, 3.076, 23.016]]}, "structure_relaxed_in_r2scan": {"lattice_angstrom": [[7.861, 0.0, 0.0], [0.0, 7.861, 0.0], [0.002, 0.473, 38.382]], "species": ["Cu", "Cu", "Cu", "Cu", "Cu", "Cu", "Cu", "Cu", "Cu", "Cu", "Cu", "Cu", "Cu", "Cu", "Cu", "Cu", "Cu", "Cu", "Ga", "Ga", "As", "As", "As", "As", "Ga", "Ga", "Ga", "Ga", "P", "P", "P", "P", "Ga", "Ga", "Ga", "Ga", "As", "As", "As", "As", "Ga", "Ga", "Ga", "Ga", "P", "P", "P", "P", "Ga", "Ga", "Ga", "Ga", "As", "As", "As", "As", "Ga", "Ga", "Ga", "Ga", "P", "P", "P", "P", "Ga", "Ga", "Ga", "Ga", "As", "As", "As", "As", "Ga", "Ga", "Ga", "Ga", "P", "P", "P", "P", "Ga", "Ga", "Ga", "Ga", "As", "As", "As", "As", "Cu", "Cu", "Cu", "Cu", "Cu", "Cu", "Cu", "Cu", "Cu", "Cu", "Cu", "Cu", "Cu", "Cu", "Cu", "Cu", "Cu", "Cu", "Cu", "Cu", "Cu", "Cu", "Cu", "Cu", "Cu", "Cu", "Cu", "Cu", "Cu", "Cu", "Cu", "Cu", "Cu", "Cu", "Cu", "Cu", "Cu", "Cu", "Cu", "Cu", "Cu", "Cu", "Cu", "Cu", "Cu", "Cu", "Cu", "Cu", "Cu", "Cu", "Cu", "Cu", "Cu", "Cu", "Cu", "Cu"], "cartesian_positions_angstrom": [[3.343, 3.926, -13.747], [0.587, 3.926, -13.747], [0.621, 1.26, -13.718], [0.618, 6.607, -13.718], [3.31, 1.26, -13.718], [3.312, 6.607, -13.717], [5.896, 3.926, -13.658], [5.896, 1.22, -13.626], [5.896, 6.64, -13.624], [1.965, 2.609, -12.183], [1.965, 5.247, -12.187], [1.965, 7.859, -12.058], [4.598, 5.29, -12.033], [4.601, 2.565, -12.03], [7.193, 5.29, -12.033], [7.19, 2.564, -12.03], [7.292, 7.86, -11.748], [4.499, 7.86, -11.748], [3.282, 3.925, -10.446], [0.647, 3.924, -10.446], [7.799, 6.201, -9.812], [3.992, 6.201, -9.813], [7.798, 1.646, -9.81], [3.992, 1.646, -9.81], [1.966, 5.972, -8.359], [1.965, 1.875, -8.358], [5.895, 1.946, -8.285], [5.896, 5.907, -8.286], [5.896, -0.003, -6.92], [5.896, 3.928, -6.973], [1.965, 7.856, -6.92], [1.965, 3.925, -7.029], [0.0, 0.0, -5.61], [7.861, 3.931, -5.61], [3.93, 7.862, -5.61], [3.93, 3.931, -5.61], [0.0, 1.965, -4.171], [0.0, 5.896, -4.171], [3.93, 1.965, -4.171], [3.93, 5.896, -4.171], [5.896, 1.965, -2.731], [5.896, 5.896, -2.731], [1.965, 1.965, -2.731], [1.965, 5.896, -2.731], [5.896, 0.0, -1.39], [5.896, 3.931, -1.39], [1.965, 7.862, -1.39], [1.965, 3.931, -1.39], [0.0, 0.0, -0.048], [7.861, 3.931, -0.048], [3.93, 7.862, -0.048], [3.93, 3.931, -0.048], [0.0, 1.965, 1.39], [0.0, 5.896, 1.39], [3.93, 1.965, 1.39], [3.93, 5.896, 1.39], [5.896, 1.965, 2.83], [5.896, 5.896, 2.83], [1.965, 1.965, 2.83], [1.965, 5.896, 2.83], [5.896, 0.0, 4.172], [5.896, 3.931, 4.172], [1.965, 7.862, 4.172], [1.965, 3.931, 4.172], [0.0, 0.0, 5.513], [7.861, 3.931, 5.513], [3.93, 7.862, 5.513], [3.93, 3.931, 5.513], [0.015, 1.965, 6.965], [0.018, 5.899, 6.949], [3.914, 1.965, 6.965], [3.911, 5.899, 6.948], [5.895, 5.921, 8.348], [5.895, 1.956, 8.382], [1.964, 5.899, 8.429], [1.965, 1.969, 8.455], [5.894, 3.961, 9.663], [5.894, 7.85, 9.72], [1.964, 7.846, 9.812], [1.964, 3.952, 9.82], [7.775, 3.954, 11.11], [4.014, 3.954, 11.11], [7.828, 7.859, 11.128], [3.96, 7.86, 11.128], [7.612, 1.982, 12.541], [4.18, 1.982, 12.541], [7.519, 5.895, 12.675], [4.274, 5.896, 12.675], [1.966, 2.91, 12.964], [1.966, 5.725, 12.966], [5.896, 1.847, 14.312], [5.897, 7.015, 14.401], [5.897, 4.482, 14.405], [3.302, 4.381, 14.563], [0.63, 4.381, 14.563], [3.273, 7.078, 14.606], [0.66, 7.078, 14.607], [0.668, 1.765, 14.692], [3.265, 1.765, 14.692], [4.666, 0.469, 16.211], [7.128, 0.469, 16.211], [7.137, 3.131, 16.201], [4.656, 3.131, 16.2], [4.622, 5.724, 16.223], [7.172, 5.724, 16.224], [1.967, 5.714, 16.247], [1.966, 3.15, 16.271], [1.966, 0.449, 16.296], [5.897, 4.422, 17.946], [5.897, 1.809, 17.936], [5.897, 7.019, 17.949], [3.304, 4.42, 17.917], [3.304, 1.801, 17.885], [3.297, 7.019, 17.924], [0.629, 4.42, 17.918], [0.63, 1.801, 17.885], [0.636, 7.019, 17.924], [4.581, 3.111, 19.622], [4.576, 0.487, 19.597], [4.587, 5.71, 19.642], [1.967, 3.112, 19.586], [1.967, 0.493, 19.565], [1.967, 5.703, 19.611], [7.213, 3.111, 19.622], [7.218, 0.487, 19.597], [7.208, 5.71, 19.642], [3.268, 1.799, 21.285], [3.268, 7.022, 21.292], [3.268, 4.41, 21.345], [0.666, 1.798, 21.285], [0.666, 7.022, 21.292], [0.666, 4.41, 21.345], [5.897, 1.783, 21.276], [5.897, 7.041, 21.285], [5.897, 4.408, 21.331], [1.967, 0.476, 22.947], [1.967, 5.736, 23.03], [1.967, 3.077, 23.018], [7.197, 0.479, 22.952], [7.171, 5.744, 23.004], [7.172, 3.069, 22.998], [4.597, 0.479, 22.952], [4.623, 5.744, 23.004], [4.622, 3.069, 22.998]]}}, {"contact_face": "(100)", "contact_strains_percent": [-3.6, -3.6], "area_angstrom2": 77.2, "formula": "As25Cu89Ga45P25", "electron_barrier_eV": 1.08, "hole_barrier_eV": 0.73, "interface_energy_J_per_m2": 1.28, "k_mesh": [4, 4, 1], "largest_force_eV_per_angstrom": 0.023, "relaxation_settled": true, "thickest_mixed_layer_angstrom": 0.0, "contact_atoms": 89, "contact_atoms_over_3.6_angstrom_from_the_semiconductors": 59, "structure_from_the_learned_potential": {"lattice_angstrom": [[-7.861, 3.931, 0.0], [-3.93, -7.861, 0.0], [-3.494, -2.313, 39.643]], "species": ["Cu", "Cu", "Cu", "Cu", "Cu", "Cu", "Cu", "Cu", "Cu", "Cu", "Cu", "Cu", "Cu", "Cu", "Cu", "Cu", "Cu", "Cu", "Cu", "Cu", "Cu", "Cu", "Cu", "Cu", "Cu", "P", "P", "P", "P", "P", "Ga", "Ga", "Ga", "Ga", "Ga", "As", "As", "As", "As", "As", "Ga", "Ga", "Ga", "Ga", "Ga", "P", "P", "P", "P", "P", "Ga", "Ga", "Ga", "Ga", "Ga", "As", "As", "As", "As", "As", "Ga", "Ga", "Ga", "Ga", "Ga", "P", "P", "P", "P", "P", "Ga", "Ga", "Ga", "Ga", "Ga", "As", "As", "As", "As", "As", "Ga", "Ga", "Ga", "Ga", "Ga", "P", "P", "P", "P", "P", "Ga", "Ga", "Ga", "Ga", "Ga", "As", "As", "As", "As", "As", "Ga", "Ga", "Ga", "Ga", "Ga", "P", "P", "P", "P", "P", "Ga", "Ga", "Ga", "Ga", "Ga", "As", "As", "As", "As", "As", "Cu", "Cu", "Cu", "Cu", "Cu", "Cu", "Cu", "Cu", "Cu", "Cu", "Cu", "Cu", "Cu", "Cu", "Cu", "Cu", "Cu", "Cu", "Cu", "Cu", "Cu", "Cu", "Cu", "Cu", "Cu", "Cu", "Cu", "Cu", "Cu", "Cu", "Cu", "Cu", "Cu", "Cu", "Cu", "Cu", "Cu", "Cu", "Cu", "Cu", "Cu", "Cu", "Cu", "Cu", "Cu", "Cu", "Cu", "Cu", "Cu", "Cu", "Cu", "Cu", "Cu", "Cu", "Cu", "Cu", "Cu", "Cu", "Cu", "Cu", "Cu", "Cu", "Cu", "Cu"], "cartesian_positions_angstrom": [[-6.33, 2.281, -16.083], [-9.354, -2.297, -16.079], [-8.169, -4.409, -16.034], [-11.446, -3.47, -16.03], [-7.237, -1.133, -16.021], [-8.448, 1.114, -16.016], [-3.054, 1.374, -15.99], [-5.127, 0.128, -15.994], [-4.771, -5.324, -15.986], [-2.696, -4.073, -15.982], [-1.803, -0.734, -15.941], [-6.022, -3.216, -15.942], [-3.915, -1.972, -15.849], [-6.83, 0.622, -14.316], [-8.839, -0.644, -14.304], [-6.551, -4.935, -14.177], [-5.212, -6.886, -14.177], [-4.194, -3.856, -14.044], [-3.652, -0.073, -14.042], [-7.629, 2.942, -14.039], [-8.072, -2.976, -14.031], [-2.091, -2.243, -13.95], [-5.753, -1.708, -13.947], [-10.684, -2.135, -13.892], [-5.015, 2.137, -13.888], [-9.826, -3.934, -12.685], [-5.969, -3.537, -12.538], [-1.888, -0.413, -12.535], [-2.128, -4.026, -12.501], [-5.732, 0.071, -12.49], [-7.862, -0.005, -11.233], [-7.921, -3.897, -11.201], [-7.801, 3.891, -11.2], [-4.052, -3.909, -11.129], [-3.805, -0.03, -11.128], [-3.973, -5.92, -9.769], [-7.816, -5.879, -9.77], [-7.835, 1.938, -9.749], [-7.886, -1.948, -9.747], [-3.929, -1.97, -9.676], [-5.87, 1.949, -8.324], [-9.85, -1.953, -8.322], [-1.938, -1.974, -8.289], [-5.921, -1.959, -8.29], [-5.896, -5.896, -8.286], [-9.826, -3.933, -6.978], [-1.967, -3.937, -6.951], [-5.897, -3.931, -6.952], [-5.895, 0.003, -6.952], [-1.964, -0.003, -6.952], [-7.861, -3.931, -5.61], [-7.861, 0.0, -5.61], [-3.93, -3.931, -5.61], [-3.93, 0.0, -5.61], [0.0, 0.0, -5.61], [-7.861, -1.965, -4.171], [-7.861, 1.965, -4.171], [-3.93, -1.965, -4.171], [-3.93, 1.965, -4.171], [-3.93, -5.896, -4.171], [-9.826, -1.965, -2.731], [-1.965, -1.965, -2.731], [-5.896, -1.965, -2.731], [-5.896, 1.965, -2.731], [-5.896, -5.896, -2.731], [-9.826, -3.931, -1.39], [-1.965, -3.931, -1.39], [-5.896, -3.931, -1.39], [-5.896, 0.0, -1.39], [-1.965, 0.0, -1.39], [-7.861, -3.931, -0.048], [-7.861, 0.0, -0.048], [-3.93, -3.931, -0.048], [-3.93, 0.0, -0.048], [0.0, 0.0, -0.048], [-7.861, -1.965, 1.39], [-7.861, 1.965, 1.39], [-3.93, -1.965, 1.39], [-3.93, 1.965, 1.39], [-3.93, -5.896, 1.39], [-9.826, -1.965, 2.83], [-1.965, -1.965, 2.83], [-5.896, -1.965, 2.83], [-5.896, 1.965, 2.83], [-5.896, -5.896, 2.83], [-9.826, -3.931, 4.172], [-1.965, -3.931, 4.172], [-5.896, -3.931, 4.172], [-5.896, 0.0, 4.172], [-1.965, 0.0, 4.172], [-7.861, -3.931, 5.513], [-7.861, 0.0, 5.513], [-3.93, -3.931, 5.513], [-3.93, 0.0, 5.513], [0.0, 0.0, 5.513], [-7.856, -1.967, 6.949], [-7.858, 1.962, 6.949], [-3.935, -1.966, 6.948], [-3.934, 1.965, 6.968], [-3.937, -5.895, 6.947], [-9.828, -1.988, 8.366], [-1.966, -1.941, 8.37], [-5.894, -1.963, 8.388], [-5.889, -5.863, 8.397], [-5.908, 1.934, 8.402], [-9.828, -0.003, 9.675], [-1.955, 0.033, 9.728], [-9.842, -3.96, 9.729], [-5.918, -3.894, 9.775], [-5.874, -0.038, 9.78], [-7.888, -0.098, 11.041], [-3.905, -3.838, 11.041], [-3.935, -7.856, 11.1], [-7.906, -4.0, 11.109], [-3.886, 0.074, 11.115], [-7.776, 1.854, 12.481], [-4.03, -5.78, 12.51], [-3.532, -1.905, 12.537], [-8.262, -2.032, 12.536], [-7.844, -5.89, 12.736], [-5.714, 1.021, 14.1], [-6.014, -5.025, 14.112], [-1.684, -2.161, 14.128], [-10.111, -1.822, 14.138], [-2.924, 0.137, 14.247], [-8.918, -4.14, 14.258], [-3.816, -3.657, 14.256], [-7.948, -0.324, 14.273], [-4.928, -1.348, 14.343], [-6.898, -2.675, 14.342], [-4.546, -6.916, 14.473], [-7.254, 2.821, 14.509], [-9.826, -0.041, 16.029], [-8.591, -2.156, 16.118], [-3.215, -1.87, 16.116], [-5.325, -3.126, 16.152], [-4.063, -5.197, 16.15], [-6.473, -0.917, 16.171], [-10.668, -3.379, 16.181], [-7.405, -4.306, 16.194], [-4.395, 0.274, 16.204], [-1.13, -0.658, 16.195], [-7.726, 1.155, 16.197], [-6.214, -6.391, 16.246], [-5.578, 2.356, 16.261], [-3.929, 1.917, 18.078], [-6.049, 0.702, 18.071], [-4.841, -1.429, 18.032], [-6.955, -2.612, 18.034], [-9.056, -3.819, 18.065], [-7.27, 2.822, 18.052], [-1.534, -2.33, 18.013], [-8.171, -0.512, 18.016], [-10.268, -1.706, 18.005], [-4.521, -6.848, 18.047], [-2.74, -0.208, 18.064], [-3.629, -3.533, 18.002], [-5.74, -4.739, 18.059], [-5.587, 2.37, 19.925], [-7.714, 1.149, 19.893], [-6.502, -0.966, 19.913], [-8.613, -2.172, 19.911], [-10.728, -3.376, 19.909], [-1.06, -0.654, 19.894], [-3.184, -1.872, 19.894], [-9.832, -0.058, 19.881], [-4.078, -5.185, 19.906], [-6.198, -6.392, 19.927], [-4.387, 0.246, 19.929], [-5.299, -3.077, 19.909], [-7.403, -4.279, 19.938], [-7.246, 2.804, 21.752], [-1.513, -2.322, 21.734], [-8.168, -0.515, 21.752], [-10.278, -1.729, 21.765], [-4.535, -6.84, 21.768], [-2.716, -0.197, 21.759], [-4.851, -1.416, 21.789], [-3.64, -3.516, 21.753], [-5.753, -4.723, 21.815], [-3.927, 1.919, 21.818], [-6.035, 0.701, 21.787], [-6.954, -2.628, 21.814], [-9.059, -3.846, 21.812]]}, "structure_relaxed_in_r2scan": {"lattice_angstrom": [[-7.861, 3.931, 0.0], [-3.93, -7.861, 0.0], [-3.482, -2.302, 39.617]], "species": ["Cu", "Cu", "Cu", "Cu", "Cu", "Cu", "Cu", "Cu", "Cu", "Cu", "Cu", "Cu", "Cu", "Cu", "Cu", "Cu", "Cu", "Cu", "Cu", "Cu", "Cu", "Cu", "Cu", "Cu", "Cu", "P", "P", "P", "P", "P", "Ga", "Ga", "Ga", "Ga", "Ga", "As", "As", "As", "As", "As", "Ga", "Ga", "Ga", "Ga", "Ga", "P", "P", "P", "P", "P", "Ga", "Ga", "Ga", "Ga", "Ga", "As", "As", "As", "As", "As", "Ga", "Ga", "Ga", "Ga", "Ga", "P", "P", "P", "P", "P", "Ga", "Ga", "Ga", "Ga", "Ga", "As", "As", "As", "As", "As", "Ga", "Ga", "Ga", "Ga", "Ga", "P", "P", "P", "P", "P", "Ga", "Ga", "Ga", "Ga", "Ga", "As", "As", "As", "As", "As", "Ga", "Ga", "Ga", "Ga", "Ga", "P", "P", "P", "P", "P", "Ga", "Ga", "Ga", "Ga", "Ga", "As", "As", "As", "As", "As", "Cu", "Cu", "Cu", "Cu", "Cu", "Cu", "Cu", "Cu", "Cu", "Cu", "Cu", "Cu", "Cu", "Cu", "Cu", "Cu", "Cu", "Cu", "Cu", "Cu", "Cu", "Cu", "Cu", "Cu", "Cu", "Cu", "Cu", "Cu", "Cu", "Cu", "Cu", "Cu", "Cu", "Cu", "Cu", "Cu", "Cu", "Cu", "Cu", "Cu", "Cu", "Cu", "Cu", "Cu", "Cu", "Cu", "Cu", "Cu", "Cu", "Cu", "Cu", "Cu", "Cu", "Cu", "Cu", "Cu", "Cu", "Cu", "Cu", "Cu", "Cu", "Cu", "Cu", "Cu"], "cartesian_positions_angstrom": [[-6.334, 2.279, -16.087], [-9.365, -2.3, -16.082], [-8.177, -4.414, -16.031], [-11.456, -3.468, -16.028], [-7.244, -1.131, -16.017], [-8.455, 1.116, -16.005], [-3.065, 1.373, -15.985], [-5.137, 0.122, -15.977], [-4.778, -5.322, -15.983], [-2.701, -4.075, -15.976], [-1.81, -0.734, -15.92], [-6.029, -3.215, -15.919], [-3.918, -1.974, -15.827], [-6.84, 0.63, -14.314], [-8.85, -0.646, -14.312], [-6.566, -4.943, -14.169], [-5.209, -6.872, -14.17], [-4.197, -3.871, -14.036], [-3.65, -0.061, -14.027], [-7.629, 2.951, -14.06], [-8.076, -2.979, -14.054], [-2.073, -2.251, -13.931], [-5.76, -1.687, -13.932], [-10.693, -2.15, -13.895], [-5.018, 2.153, -13.882], [-9.832, -3.929, -12.682], [-5.985, -3.534, -12.544], [-1.872, -0.406, -12.535], [-2.136, -4.058, -12.51], [-5.71, 0.124, -12.504], [-7.857, -0.0, -11.256], [-7.924, -3.884, -11.198], [-7.799, 3.884, -11.191], [-4.061, -3.906, -11.142], [-3.79, -0.03, -11.136], [-3.969, -5.916, -9.767], [-7.819, -5.876, -9.77], [-7.841, 1.933, -9.74], [-7.875, -1.935, -9.742], [-3.928, -1.969, -9.685], [-5.869, 1.948, -8.32], [-9.849, -1.948, -8.321], [-1.942, -1.973, -8.285], [-5.916, -1.96, -8.286], [-5.895, -5.895, -8.286], [-9.825, -3.93, -6.975], [-1.968, -3.935, -6.947], [-5.895, -3.93, -6.947], [-5.891, 0.004, -6.948], [-1.965, -0.0, -6.948], [-7.861, -3.931, -5.61], [-7.861, 0.0, -5.61], [-3.93, -3.931, -5.61], [-3.93, 0.0, -5.61], [0.0, 0.0, -5.61], [-7.861, -1.965, -4.171], [-7.861, 1.965, -4.171], [-3.93, -1.965, -4.171], [-3.93, 1.965, -4.171], [-3.93, -5.896, -4.171], [-9.826, -1.965, -2.731], [-1.965, -1.965, -2.731], [-5.896, -1.965, -2.731], [-5.896, 1.965, -2.731], [-5.896, -5.896, -2.731], [-9.826, -3.931, -1.39], [-1.965, -3.931, -1.39], [-5.896, -3.931, -1.39], [-5.896, 0.0, -1.39], [-1.965, 0.0, -1.39], [-7.861, -3.931, -0.048], [-7.861, 0.0, -0.048], [-3.93, -3.931, -0.048], [-3.93, 0.0, -0.048], [0.0, 0.0, -0.048], [-7.861, -1.965, 1.39], [-7.861, 1.965, 1.39], [-3.93, -1.965, 1.39], [-3.93, 1.965, 1.39], [-3.93, -5.896, 1.39], [-9.826, -1.965, 2.83], [-1.965, -1.965, 2.83], [-5.896, -1.965, 2.83], [-5.896, 1.965, 2.83], [-5.896, -5.896, 2.83], [-9.826, -3.931, 4.172], [-1.965, -3.931, 4.172], [-5.896, -3.931, 4.172], [-5.896, 0.0, 4.172], [-1.965, 0.0, 4.172], [-7.861, -3.931, 5.513], [-7.861, 0.0, 5.513], [-3.93, -3.931, 5.513], [-3.93, 0.0, 5.513], [0.0, 0.0, 5.513], [-7.856, -1.966, 6.946], [-7.858, 1.962, 6.947], [-3.938, -1.966, 6.948], [-3.937, 1.966, 6.966], [-3.938, -5.893, 6.945], [-9.829, -1.991, 8.371], [-1.967, -1.947, 8.374], [-5.898, -1.967, 8.394], [-5.89, -5.868, 8.402], [-5.912, 1.937, 8.412], [-9.828, -0.007, 9.677], [-1.956, 0.024, 9.719], [-9.85, -3.95, 9.732], [-5.922, -3.902, 9.77], [-5.879, -0.036, 9.774], [-7.892, -0.104, 11.044], [-3.907, -3.84, 11.035], [-3.946, -7.851, 11.104], [-7.911, -3.998, 11.112], [-3.886, 0.058, 11.109], [-7.794, 1.858, 12.477], [-4.056, -5.776, 12.511], [-3.523, -1.918, 12.536], [-8.276, -2.032, 12.548], [-7.859, -5.903, 12.734], [-5.7, 0.996, 14.112], [-6.044, -5.014, 14.109], [-1.683, -2.164, 14.131], [-10.127, -1.826, 14.134], [-2.926, 0.138, 14.275], [-8.914, -4.143, 14.28], [-3.832, -3.662, 14.269], [-7.948, -0.325, 14.284], [-4.922, -1.35, 14.345], [-6.898, -2.681, 14.346], [-4.55, -6.907, 14.476], [-7.249, 2.813, 14.499], [-9.83, -0.041, 16.033], [-8.594, -2.152, 16.11], [-3.215, -1.868, 16.112], [-5.329, -3.124, 16.157], [-4.062, -5.199, 16.16], [-6.472, -0.919, 16.174], [-10.671, -3.388, 16.181], [-7.404, -4.303, 16.213], [-4.402, 0.271, 16.219], [-1.127, -0.654, 16.19], [-7.727, 1.158, 16.198], [-6.217, -6.389, 16.25], [-5.576, 2.354, 16.261], [-3.932, 1.92, 18.073], [-6.053, 0.706, 18.075], [-4.837, -1.432, 18.037], [-6.956, -2.61, 18.031], [-9.055, -3.814, 18.063], [-7.271, 2.819, 18.044], [-1.533, -2.324, 18.022], [-8.17, -0.514, 18.012], [-10.27, -1.709, 18.007], [-4.521, -6.842, 18.047], [-2.74, -0.207, 18.059], [-3.628, -3.526, 17.996], [-5.739, -4.741, 18.062], [-5.586, 2.379, 19.918], [-7.713, 1.145, 19.896], [-6.503, -0.962, 19.904], [-8.613, -2.169, 19.91], [-10.727, -3.374, 19.901], [-1.058, -0.649, 19.878], [-3.181, -1.866, 19.9], [-9.835, -0.058, 19.862], [-4.077, -5.177, 19.907], [-6.201, -6.39, 19.92], [-4.386, 0.247, 19.919], [-5.298, -3.078, 19.898], [-7.401, -4.272, 19.933], [-7.243, 2.809, 21.737], [-1.509, -2.316, 21.72], [-8.167, -0.51, 21.742], [-10.274, -1.721, 21.751], [-4.534, -6.831, 21.75], [-2.715, -0.191, 21.751], [-4.854, -1.413, 21.776], [-3.639, -3.51, 21.744], [-5.751, -4.717, 21.81], [-3.929, 1.924, 21.796], [-6.03, 0.706, 21.78], [-6.95, -2.624, 21.802], [-9.054, -3.841, 21.808]]}}], "notes_on_the_results": {"notes": ["in cell 4 the two interfaces together are rich in the semiconductor's anions, as the search could choose among a face's endings and add atoms; a real contact with fewer to draw on could have another barrier", "the search could add or remove atoms at the chemical potentials given, as if from a reservoir, and the interface energy includes what that gained; had the two crystals been their only source, with pure elements left over or the alloy's proportions shifted, the same cells would give 1.44 J/m², or less if those elements reacted in turn", "along (001) this ordered alloy is a stack of pure planes, and the search tried only three of each face's four endings, so which parent compound's layer meets the contact, and a surplus of up to a plane, may come from that limit or from only a slight preference"]}, "run_times": ["structure search with the learned potential PET-MAD, 5 runs (144 to 233 atoms): 716 to 882 s each on 16 vCPUs (AMD EPYC, Intel Xeon).", "r²SCAN relaxation in our DFT code (233 atoms): 280 s on 60 vCPUs (AMD EPYC).", "r²SCAN single point in our DFT code (233 atoms): 2,632 s on 60 vCPUs (AMD EPYC).", "r²SCAN relaxation in our DFT code, 3 runs (144 to 184 atoms): 169 to 322 s each on 16 vCPUs (AMD EPYC, Intel Xeon).", "r²SCAN single point in our DFT code, 2 runs (144 to 153 atoms): 348 to 528 s each on 16 vCPUs (Intel Xeon).", "r²SCAN single point in our DFT code (184 atoms): 456 s on 60 vCPUs (AMD EPYC)."]}